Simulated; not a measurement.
{"formula": "La4Sb2AsP", "space_group": "P2/m", "property": "relaxed structure and formation energy", "method": {"name": "r²SCAN+rVV10", "program": "dft"}, "notes": ["A learned potential took the relaxation's first steps, and DFT finished it. No distortion of lower symmetry was looked for, except any that an order of spins or orbitals brings, so the crystal may be unstable against one.", "The values with spin–orbit coupling rest on a further run, with no atom moved. All the others leave it out.", "The hull is built from a list of measured and predicted phases of these elements, in the same method. Most of those were relaxed by a learned potential and then loosely by DFT, which in a few left the potential's cell as it was.", "The states at the Fermi level are averaged over about 0.1 eV.", "A label such as La1 counts that element's sites, in the structure's order.", "Our list of phases has no other structure of this formula, so none was compared."], "values": {"formation_energy_eV_per_atom": -1.649, "energy_above_hull_meV_per_atom": 24, "cohesive_energy_eV_per_atom": 5.29, "band_gap_eV": 0.0, "states_at_fermi_level_per_eV_per_atom": 0.06, "unenhanced_sommerfeld_coefficient_mJ_per_K2_per_mol_of_atoms": 0.14, "density_g_per_cm3": 5.96, "volume_Å3_per_atom": 31.53, "magnetic_order": "none", "formation_energy_with_spin_orbit_eV_per_atom": -1.653, "band_gap_with_spin_orbit_eV": 0.0, "states_at_fermi_level_with_spin_orbit_per_eV_per_atom": 0.07, "dimensions_of_bonding": 3, "is_polar": false, "nearest_neighbours_Å": {"La–P": 3.07, "La–As": 3.1, "La–Sb": 3.22}, "neighbours": {"La1": "1 P at 3.07 Å, 2 As at 3.10 Å and 3 Sb (2 at 3.22 and 1 at 3.25 Å)", "La2": "2 P at 3.08 Å, 1 As at 3.10 Å and 3 Sb (1 at 3.22 and 2 at 3.25 Å)", "Sb1": "6 La at 3.25 Å [octahedron, angles 87 to 93°]", "Sb2": "6 La at 3.22 Å [octahedron, angles 87 to 93°]", "As": "6 La at 3.10 Å [AsLa₆ octahedron]", "P": "6 La (2 at 3.07 and 4 at 3.08 Å) [PLa₆ octahedron]"}, "lowest_mixture_of_other_formulas": [{"formula": "LaSb", "space_group": "Fm-3m", "share_of_atoms": 0.5, "formation_energy_eV_per_atom": -1.52, "structure_is_from": "the Materials Project"}, {"formula": "LaAs", "space_group": "Fm-3m", "share_of_atoms": 0.25, "formation_energy_eV_per_atom": -1.834, "structure_is_from": "the Materials Project"}, {"formula": "LaP", "space_group": "Fm-3m", "share_of_atoms": 0.25, "formation_energy_eV_per_atom": -1.819, "structure_is_from": "the Materials Project"}], "energy_above_that_mixture_meV_per_atom": 24}, "structure": {"cell": {"a": 7.717, "b": 4.454, "c": 7.777, "beta": 109.31}, "sites": [["La", "2m", 0.247, 0, 0.7335], ["La", "2n", 0.2585, 0.5, 0.2682], ["Sb", "1a", 0, 0, 0], ["Sb", "1e", 0.5, 0.5, 0], ["As", "1f", 0, 0.5, 0.5], ["P", "1g", 0.5, 0, 0.5]], "relaxed_in": "r²SCAN+rVV10", "before_relaxation": {"source": "a calculated one from the Alexandria database", "space_group": "P2/m", "cell": {"a": 7.724, "b": 4.461, "c": 7.797, "beta": 109.26}, "sites": [["La", "2m", 0.2474, 0, 0.7327], ["La", "2n", 0.2592, 0.5, 0.2691], ["Sb", "1a", 0, 0, 0], ["Sb", "1e", 0.5, 0.5, 0], ["As", "1f", 0, 0.5, 0.5], ["P", "1g", 0.5, 0, 0.5]]}}, "notes_on_the_results": {"notes": ["Through its 2 As and 1 P, La1 shares edges with 3 La, and corners with 9 La (La–P/As–La 92 to 180°). Through its 1 As and 2 P, La2 shares edges with 3 La, and corners with 9 La (La–P/As–La 92 to 180°). That count leaves out Sb.", "The formation energy is relative to double hcp La, rhombohedral Sb, grey As and black P (measured enthalpies usually start from red P or else from white P, which lies higher).", "No lower state came from starting with parallel spins.", "It has no gap, as the valence and conduction bands overlap, by at least 0.26 eV.", "With spin–orbit coupling it has no gap, as the valence and conduction bands overlap by at least 0.29 eV. Without it there is none, as they overlap by at least 0.26 eV. The two overlaps come from different k-points, so a change in them needn't all be the coupling's."], "on_the_method": {"known_error": "On compounds with a large volume per atom in our tests, it missed measured formation enthalpies by 0.06 eV per atom and volumes by 1.7% on average. Its competing phases and elements may have used any of our builds. Put on one zero, their energies agreed within 0.13 meV per atom in nine of ten, but about one magnetic run in fifty ended in another state."}}, "run_times": {"relaxation_and_ground_state": ["The learned potential PET-MAD, first guess at the structure, which DFT may not use (8 atoms): 12 s on 4 vCPUs (AMD EPYC).", "r²SCAN+rVV10 single point, 2 runs (8 atoms): 14 s (120 k-points, light settings) and 15 s (36 k-points, spin-polarised) on 4 vCPUs (AMD EPYC).", "r²SCAN+rVV10 single point, 3 runs (8 atoms): from 7 s (120 k-points, spin-polarised, light settings) to 12 s (336 k-points) on 16 vCPUs (AMD EPYC), summing to 28 s.", "r²SCAN+rVV10 relaxation (8 atoms, 144 k-points, 4 steps): 12 s on 16 vCPUs (AMD EPYC).", "r²SCAN+rVV10 single point with band energies, 3 runs (8 atoms, 200 k-points): from 9 s (bands at 27 k-points) to 17 s (bands at 265 k-points) on 16 vCPUs (AMD EPYC), summing to 36 s.", "r²SCAN+rVV10 single point with density of states (8 atoms, 80 k-points, 640-point k-mesh for the density of states): 18 s on 16 vCPUs (AMD EPYC).", "r²SCAN+rVV10+SOC single point with density of states (8 atoms, 80 k-points, 640-point k-mesh for the density of states): 2.5 min on 16 vCPUs (AMD EPYC).", "r²SCAN+rVV10+SOC single point with band energies (8 atoms, 80 k-points, bands at 13 k-points): 14 s on 16 vCPUs (AMD EPYC).", "Together these used 71 vCPU-minutes."]}}